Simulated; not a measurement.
{"formula": "Sr4PI5", "space_group": "C2/m", "property": "effective masses", "method": {"name": "r²SCAN+rVV10 without spin–orbit coupling or phonons, as the bare bands' conductivity masses, averaged over each edge's carriers at 300 K", "program": "The DFT code and BoltzTraP2 26.3.1", "known_error": "In our tests against HSE06 with spin–orbit coupling, r²SCAN's mean masses were 8% off for the electrons of 12 semiconductors and 13% off for the holes of nine, which were mostly too light."}, "notes": ["A carrier's mass is the harmonic mean over directions.", "The distance to the next band is the least at one k-point, among the states within 0.1 eV of the edge.", "Values are capped at 50 mₑ. A heavier mass is only rough, and the interpolation's noise can make it far too light.", "Coordinates of k are in the reciprocal axes of the conventional cell.", "The remaining notes are on the crystal's structure and ground state.", "The gap of a halide in r²SCAN+rVV10 is typically 25 to 35% too narrow, by our tests."], "structure": {"cell": {"a": 20.077, "b": 4.588, "c": 9.047, "beta": 104.68}, "sites": [["Sr", "4i", 0.1554, 0, 0.0903], ["Sr", "4i", 0.4977, 0, 0.7731], ["P", "2a", 0, 0, 0], ["I", "2c", 0, 0, 0.5], ["I", "4i", 0.3304, 0, 0.1668], ["I", "4i", 0.3293, 0, 0.6502]], "relaxed_in": "r²SCAN+rVV10", "starting_structure": "a calculated one from the Open Quantum Materials Database"}, "values": {"electron_mass_mₑ": 0.58, "electron_masses_by_direction_mₑ": {"along b": 0.51, "at 17° from a": 0.58, "at 17° from the normal to the ab plane": 0.69}, "electron_density_of_states_mass_mₑ": 1.3, "effective_density_of_conduction_states_at_300_K_per_cm3": 3.8e+19, "conduction_bottom_at": "zone-boundary point k = (0.5, 0.5, 0)", "distance_to_the_next_conduction_band_eV": 0.32, "hole_mass_mₑ": 1.4, "hole_masses_by_direction_mₑ": {"along b": 0.53, "along c": 3.6, "normal to the bc plane": "over 50"}, "hole_density_of_states_mass_mₑ": 2.4, "effective_density_of_valence_states_at_300_K_per_cm3": 9.1e+19, "valence_top_at": "Γ", "distance_to_the_next_valence_band_eV": 0.1}, "ground_state": {"method": "r²SCAN+rVV10", "program": "dft", "energy_above_hull_meV_per_atom": 13, "magnetic_order": "none"}, "notes_on_the_results": {"notes": ["Holes, whose edge lies at Γ: 0.53 mₑ along b, 3.56 along c and 66 normal to the bc plane, with a harmonic mean of 1.38. Their density-of-states mass, with all bands and valleys, is 2.35 mₑ. At the edge's own wavevector, the next band lies 0.18 eV lower. Among the states within 0.1 eV of the edge, that vertical distance falls to about 0.10 eV."]}, "run_times": {"this_property": ["r²SCAN+rVV10 single point with band energies, 6 runs (10 atoms, 24 k-points): from 5 s (bands at 40 k-points) to 61 s (bands at 320 k-points) on 16 vCPUs, summing to 2.1 min.", "BoltzTraP2, band interpolation and Boltzmann transport (10 atoms, 5 bands, 598 irreducible k-points): 22 s on 4 vCPUs (AMD EPYC).", "Together these used 36 vCPU-minutes."]}}